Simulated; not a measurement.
{"formula": "Ti2Sn", "space_group": "Cmcm", "property": "magnetic moments under pressure", "method": {"name": "r²SCAN, from cells of slightly less and more volume with the shape and atoms relaxed, at 0 K", "program": "dft", "known_error": "In our tests of r²SCAN on three strongly magnetic metals, the net moment's fall with pressure was within 12% of the measured one in two of them, but three times too small in YFe₂, and in 29 crystals whose d ln m/d ln V was 1 or more, another meta-GGA found no magnetic order in half, and typically differed by a factor of two in the rest."}, "notes": ["The values leave out spin–orbit coupling.", "The remaining notes are on the crystal's structure and ground state.", "r²SCAN can give a metal moments that are too large, or that the real one lacks, and can choose the wrong order."], "values": {"log_moment_slope_with_log_volume": 2.65, "hydrostatic_bulk_modulus_GPa": 103}, "structure": {"cell": {"a": 3.626, "b": 13.944, "c": 4.416}, "sites": [["Ti", "4c", 0, 0.0697, 0.25], ["Ti", "4c", 0, 0.739, 0.25], ["Sn", "4c", 0, 0.3979, 0.25]], "relaxed_in": "r²SCAN", "starting_structure": "a calculated one from the Open Quantum Materials Database"}, "ground_state": {"method": "r²SCAN", "program": "dft", "energy_above_hull_meV_per_atom": 26, "magnetic_order": "ferrimagnetic"}, "notes_on_the_results": {"notes": ["With 2% less and more volume (steps of 0.02 in ln V), and the shape and atoms relaxed, in the same magnetic order, the pressure changes by +2.13 and −1.98 GPa, which is a bulk modulus of 103 GPa. Each 1% of volume changes a by 0.51%, b by 0.34% and c by 0.15%.", "The integral of the spin density's size, which is 0.64 μB per atom, changes by −5.67% when squeezed and by +4.92% when stretched, so d ln m/d ln V is 2.65. The net moment changes by −0.022 and +0.017 μB per formula unit.", "The remaining notes are on the crystal's structure and ground state.", "The crystal lies 26 meV per atom above another structure of this formula, a measured one (COD 1527932) in space group P6_3/mmc."]}, "run_times": {"this_property": ["r²SCAN relaxation in a fixed cell, 6 runs (6 atoms, 864 k-points, spin-polarised): from 16 s (2 steps) to 41 s (3 steps) on 16 vCPUs (Intel Xeon), summing to 2.9 min."]}}